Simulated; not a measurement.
{"formula": "VAs", "space_group": "Cmcm", "property": "magnetic ordering temperature, exchange couplings and magnons", "method": {"name": "r²SCAN linear response, with a classical Monte Carlo", "program": "The DFT code and UppASD 6.0.2"}, "notes": ["The spins are turned slightly, with all the electrons free to relax, and the energy is mapped on E = −Σ J e·e over pairs of unit vectors, so a positive J favours parallel spins.", "The Curie–Weiss temperature is much rougher than an ordering temperature, and can have the wrong sign where couplings compete.", "A coupling's neighbours are the number of such pairs that an atom of its first site has, on average.", "An element's sites are numbered as they come in the structure.", "The remaining notes are on the crystal's structure and ground state.", "r²SCAN can give a metal moments that are too large, or that the real one lacks, and can choose the wrong order."], "caution": "Some of these results are doubtful; see the notes after them.", "structure": {"cell": {"a": 3.324, "b": 8.936, "c": 11.975}, "sites": [["V", "4c", 0, 0.1228, 0.25], ["V", "8f", 0, 0.4282, 0.1091], ["As", "4c", 0, 0.8327, 0.25], ["As", "8f", 0, 0.1416, 0.0466]], "relaxed_in": "r²SCAN", "starting_structure": "a calculated one from the Alexandria database"}, "values": {"neel_temperature_K": 228, "mean_field_temperature_K": 334, "curie_weiss_temperature_K": -47, "model_keeps_the_order": true, "magnon_bandwidth_meV": 251, "fastest_magnon_speed_km_per_s": 44, "slowest_magnon_speed_km_per_s": 30, "mean_spins_with_what_they_induce_μB": {"V1": 1.19, "V2": 0.69}, "chief_couplings": [{"pair": "V2–V2", "distance_Å": 2.91, "neighbours": 1, "spins": "opposed", "J_meV": -4.4}, {"pair": "V2–V2", "distance_Å": 3.32, "neighbours": 2, "spins": "parallel", "J_meV": -2.1}, {"pair": "V2–V2", "distance_Å": 3.38, "neighbours": 1, "spins": "parallel", "J_meV": 1.8}, {"pair": "V2–V2", "distance_Å": 4.42, "neighbours": 2, "spins": "opposed", "J_meV": 3.4}, {"pair": "V2–V2", "distance_Å": 4.77, "neighbours": 4, "spins": "parallel", "J_meV": 1.7}, {"pair": "V1–V2", "distance_Å": 2.94, "neighbours": 4, "spins": "opposed", "J_meV": -15.8}, {"pair": "V1–V2", "distance_Å": 3.21, "neighbours": 2, "spins": "opposed", "J_meV": 1.9}, {"pair": "V1–V2", "distance_Å": 4.63, "neighbours": 4, "spins": "opposed", "J_meV": 5.3}, {"pair": "V1–V2", "distance_Å": 4.63, "neighbours": 4, "spins": "parallel", "J_meV": 3.5}, {"pair": "V1–V1", "distance_Å": 3.32, "neighbours": 2, "spins": "parallel", "J_meV": -2.8}, {"pair": "V1–V1", "distance_Å": 4.77, "neighbours": 4, "spins": "parallel", "J_meV": 10.5}, {"pair": "V1–V1", "distance_Å": 6.38, "neighbours": 2, "spins": "opposed", "J_meV": -5.2}]}, "ground_state": {"method": "r²SCAN", "program": "dft", "energy_above_hull_meV_per_atom": 128, "magnetic_order": "antiferromagnetic"}, "notes_on_the_results": {"notes": ["In this calculation it is a metal.", "All of one atom's couplings add up to: V1 +117, V2 +50.7 meV. In such a sum each counts as positive where it favours this order. The model fades them out between 12 and 24 Å, and each sum is of the faded ones, though the chief couplings are given whole. In the model, parallel spins lie 42 meV per spin above this order, with the structure held.", "In the model this order is stable against every small turn, so no spiral, canting or other order lies lower.", "Moments this small change their size as they turn, which the model leaves out, so the temperatures may be wrong by a factor of two or more. Couplings that oppose this order cancel 51% of those that favour it. The Monte Carlo's figure is sensitive to errors in that share.", "The magnons are from linear spin-wave theory without anisotropy. The higher magnons would be broadened by the electrons' spin flips. The model holds these small moments at a fixed size, so its magnons may be far off.", "The response is on a k-mesh of 648 points, with a smearing of 0.1 eV.", "A metal's distant couplings converge slowly. In our test on 142 metals of up to 16 atoms, by the force theorem, a k-mesh 1.5 times as fine, with the couplings faded out by 36 Å, changed the mean-field temperature by a median 1%. It changed those stiffnesses and magnon speeds that we would give as values by a median 3%, and one in ten by over 14%, and it reversed the order's stability against small turns in 9 of the metals.", "The remaining notes are on the crystal's structure and ground state.", "The crystal lies 128 meV per atom above another structure of this formula, one from the Materials Project in space group Cmcm too but 10% larger in volume."]}, "run_times": {"this_property": ["r²SCAN single point (12 atoms, 96 k-points, spin-polarised, light settings): 13 s on 4 vCPUs (Intel Xeon).", "r²SCAN single point with exchange couplings (12 atoms, 648 k-points, spin-polarised): 67 min on 16 vCPUs (Intel Xeon).", "UppASD, classical Heisenberg Monte Carlo temperature scan with the model's ground state and spin waves (6 spins and 5,802 couplings per cell, supercells of some thousands of spins): 7.5 min on 4 vCPUs (Intel Xeon).", "Together these used 18 vCPU-hours."]}}